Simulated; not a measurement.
{"formula": "Ga2GeSe", "space_group": "I-42d", "property": "point defect", "of": {"defect": "Ge on Ga's site"}, "method": {"name": "r²SCAN supercell at one k-point, searched from several starting structures in PBEsol, corrected for its size, and set against HSE06's band edges", "program": "VASP 6.6.1, with our DFT code for the band edges and the permittivity, and pydefect 0.10.1 for the correction", "known_error": "This sort of defect wasn't checked systematically, but donors' levels deeper than 0.1 eV were 0.4 eV from measured ones on average, and anion vacancies' 0.6 eV; formation energies were 0.5 eV off for Schottky and Frenkel pairs, nearly all in halides, and a like calculation of neutral oxygen vacancies was 0.8 eV off."}, "notes": ["Charges from +1 to −1 were calculated, in a supercell of 48 atoms whose images lie 10.7 Å apart. There, at one mean-value k-point, away from Γ, VASP relaxed nine defect structures with PBEsol, and then, with r²SCAN, the best at each charge that the defect held. A relaxation stops, often at its first step in the second functional, once it is predicted to gain under 4 meV more in the first or 8 meV in the second, and that gain is counted. One that runs out of steps may have up to 50 meV left. The size correction (after Kumagai and Oba) uses a static permittivity of 15.5 to 16.4 by axis.", "Only the nearest neighbours are listed, so longer bonds may be left out."], "values": {"host_band_gap_eV": 1.2, "stable_charges": [1, 0], "transition_levels": [{"charges": "+1/0", "above_valence_band_eV": 1.14, "below_conduction_band_eV": 0.06}], "formation_energy_with_fermi_level_at_valence_band_top_eV": {"+1": 0.31, "0": 1.45, "-1": 2.7}, "formation_energy_with_fermi_level_in_mid_gap_eV": 0.91, "growth_for_these_energies": {"favours_the_defect": "most", "chemical_potentials_from_elements_at_0_K_eV": {"Ge": 0.0, "Ga": -0.03}, "in_equilibrium_with": ["elemental Ge", "solid GaSe from the Materials Project"]}, "opposite_growth": {"chemical_potentials_from_elements_at_0_K_eV": {"Ge": -0.03, "Ga": 0.0}, "in_equilibrium_with": ["elemental Ga", "solid GaSe from the Materials Project"], "adds_to_formation_energy_eV": 0.05}, "unpaired_electrons": {"+1": 0, "0": 1}}, "structure": {"cell": {"a": 5.728, "c": 11.579}, "sites": [["Ga", "8d", 0.2283, 0.25, 0.125], ["Ge", "4a", 0, 0, 0], ["Se", "4b", 0, 0, 0.5]], "relaxed_in": "r²SCAN", "starting_structure": "a calculated one from the Alexandria database"}, "ground_state": {"method": "r²SCAN", "program": "our DFT code", "energy_above_hull_meV_per_atom": 0, "magnetic_order": "none"}, "notes_on_the_results": {"notes": ["Aligned by the mean electrostatic potential, HSE06's valence-band top lies 0.15 eV below r²SCAN's, and its conduction-band bottom 0.22 eV above r²SCAN's, whose gap is 0.83 eV with the supercell's settings. Unless it is said below, a deep level stays put while those edges move, so its depth changes by that edge's shift.", "No negative state was found to be stable in the gap (though the crossing (0/−1) lies only 0.05 eV inside the conduction band).", "At a charge of +1, it has 2 Ge at 2.45 Å and 2 Se at 2.54 Å, where Ga had 2 Ge at 2.42 Å and 2 Se at 2.56 Å. At a charge of 0, with one unpaired electron, it has 2 Ge at 2.47 Å and 2 Se at 2.63 Å, where Ga had 2 Ge at 2.42 Å and 2 Se at 2.56 Å.", "The remaining notes are on the crystal's structure and ground state.", "At its size, the gap in r²SCAN is typically 20 to 40% too narrow, by our tests, and can be under half the real one."]}, "run_times": {"this_property": ["Our DFT code, r²SCAN single point (8 atoms, 75 k-points): 15 s on 4 vCPUs (Intel Xeon).", "Our DFT code, HSE06 single point with band energies (8 atoms, 75 k-points, bands at 1 k-point): 26 s on 16 vCPUs (AMD EPYC).", "Our DFT code, r²SCAN single point with band energies (8 atoms, 5×5×5 k-mesh, bands at 4 k-points): 10 s on 4 vCPUs (AMD EPYC).", "Our DFT code, r²SCAN DFPT Γ-point phonons, permittivity and Born charges with their ground state (8 atoms, 147 k-points, further k-points of its own for the field's response): 79 s on 16 vCPUs (AMD EPYC).", "pydefect, finite-size charge corrections, 11 runs: 2 to 3 s each on 4 vCPUs, summing to 27 s.", "Its runs, timed or not, include those on the perfect crystal, and any on an element, but not those behind its hull of competing phases."]}}